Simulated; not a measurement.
{"formula": "CaO", "space_group": "P6_3/mmc", "property": "spin–orbit splittings at the band edges", "method": {"name": "r²SCAN with spin–orbit coupling", "program": "dft", "known_error": "In our tests on 11 semiconductors with no atom heavier than tellurium, r²SCAN's split-off energies were typically 5% under the measured ones (in Carrier and Wei, arXiv:cond-mat/0403409), while its gaps are usually too narrow, and its spin splittings have had only one test against measurement (Sakano et al., arXiv:1205.3005)."}, "notes": ["The bands, and so the gap, were made self-consistent with spin–orbit coupling, with no atom moved.", "The crystal has an inversion, which with time reversal keeps every level twofold, so no band's spins are split.", "The remaining notes are on the crystal's structure and ground state.", "The gap in r²SCAN is typically 20 to 30% too narrow, by our tests."], "structure": {"cell": {"a": 3.358, "c": 45.159}, "sites": [["Ca", "2a", 0, 0, 0], ["Ca", "2c", "1/3", "2/3", 0.25], ["Ca", "4e", 0, 0, 0.1256], ["Ca", "4f", "1/3", "2/3", 0.0628], ["Ca", "4f", "1/3", "2/3", 0.6872], ["O", "4e", 0, 0, 0.218], ["O", "4f", "1/3", "2/3", 0.1564], ["O", "4f", "1/3", "2/3", 0.5308], ["O", "4f", "1/3", "2/3", 0.5948]], "relaxed_in": "r²SCAN", "starting_structure": "a guess, made by putting other elements into another crystal's structure, and relaxing or resizing it with learned potentials"}, "values": {"r²SCAN_gap_without_the_coupling_eV": 3.98, "r²SCAN_gap_with_the_coupling_eV": 3.98, "valence_top_at": "Γ", "conduction_bottom_at": "M", "valence_spin_splitting_meV": 0, "valence_spin_splitting_coefficient_α_eV_Å": 0, "conduction_spin_splitting_meV": 0, "conduction_spin_splitting_coefficient_α_eV_Å": 0}, "measured": ["Measured on CaO (Fm-3m): band gap 6.9 eV (direct, optical).", "Measured on CaO (NaCl type, Fm-3m): band gap 7.0 eV (approximate value)."], "ground_state": {"method": "r²SCAN", "program": "dft", "energy_above_hull_meV_per_atom": 54, "magnetic_order": "none"}, "notes_on_the_results": {"notes": ["Without the coupling, neither edge is a threefold level that lies clear of the other bands, so no split-off energy is given.", "The remaining notes are on the crystal's structure and ground state.", "The crystal's relaxation began in space group Cmcm with 32 atoms in the primitive cell, and ended within 0.03 Å of the higher symmetry of space group P6_3/mmc.", "The crystal lies 54 meV per atom above another structure of this formula, a measured one (COD 9006712) in space group Fm-3m."]}, "run_times": {"this_property": ["r²SCAN+SOC single point with band energies (32 atoms, 49 k-points, with a search for the band edges over many further k-points): 42 s on 16 vCPUs (AMD EPYC)."]}}